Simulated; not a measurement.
{"formula": "K2CaSn2S4", "space_group": "C2/m", "property": "Mössbauer parameters", "of": {"nucleus": "119Sn"}, "method": {"name": "r²SCAN+rVV10", "program": "dft", "known_error": "In our tests its isomer shifts missed 27 measured ones by 0.12 mm/s on average, and its splittings were typically a quarter off, and too large for tin(II)."}, "notes": ["The parameters are for atoms at rest. Velocities are for the γ ray of 23.87 keV. The splitting has the sign of eQVzz, for the excited level's tabulated quadrupole moment Q of −132 mb (Stone, IAEA, INDC(NDS)-0833, 2021).", "The isomer shift is against CaSnO₃ or SnO₂, from the density at the nucleus by a straight line that is fitted to the measured shifts of 27 sites. How well it ranks similar crystals hasn't been tested.", "Spin–orbit coupling is left out, which can move the gradients at and beside Sn. In our tests it moved some heavy elements' by next to nothing, and Bi's in Bi₂Se₃ by over half.", "The remaining notes are on the crystal's structure and ground state.", "The gap in r²SCAN+rVV10 is typically 20 to 30% too narrow, by our tests."], "values": {"sites": {"Sn": {"isomer_shift_mm_per_s": 2.81, "quadrupole_splitting_mm_per_s": 1.49, "Vzz_1e21_V_per_m2": -17.8, "asymmetry": 0.22, "Vzz_axis": "at 27° to its shortest bond (to S)"}}}, "structure": {"cell": {"a": 16.222, "b": 4.045, "c": 9.95, "beta": 125.04}, "sites": [["K", "4i", 0.1192, 0, 0.779], ["Ca", "2a", 0, 0, 0], ["Sn", "4i", 0.2881, 0, 0.6518], ["S", "4i", 0.2116, 0, 0.1709], ["S", "4i", 0.4711, 0, 0.7773]], "relaxed_in": "r²SCAN+rVV10", "starting_structure": "a calculated one from the Alexandria database"}, "ground_state": {"method": "r²SCAN+rVV10", "program": "dft", "energy_above_hull_meV_per_atom": 48, "magnetic_order": "none"}, "notes_on_the_results": {"notes": ["By Löwdin's projections, Sn's valence shell holds 1.62 s and 1.98 p electrons, of which the p orbital along the axis of Vzz holds 0.75 electrons, and the two across it 0.61 each on average. These counts move charge from anions to cations, so they compare only between sites with like neighbours, and to about 0.03 electron. In our tests an imbalance of under 0.2 electron followed the gradient poorly. In a few test crystals an s electron was worth about +3.6 mm/s of shift, and a p electron −0.4."]}, "run_times": {"this_property": ["r²SCAN+rVV10 single point with electric field gradients (9 atoms, 135 k-points): 23 s on 4 vCPUs (Intel Xeon).", "r²SCAN+rVV10 single point (9 atoms, 135 k-points): 30 s on 4 vCPUs (Intel Xeon).", "Together these used 3.5 vCPU-minutes."]}}